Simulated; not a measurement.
{"series": "Ti adatoms on Ni(111), under strain", "what_changes": "the biaxial strain", "about": "These values are gathered from the members' own records, and the series may have further members that aren't given here. A pair of members is compared in the methods that have both. The methods disagree on it if two put it in opposite orders, each by more than any stated margin, and it's otherwise too close to tell if one is within that margin. Signs are counted likewise. A percentage is null where the mean size is within the margin. Agreement between methods doesn't show that they're right.", "quantities": [{"quantity": "barrier for hopping, in the easiest direction, in eV", "methods_and_checks": [{"for": ["3% of biaxial compression", "1.5% of biaxial compression", "1.5% of biaxial tension", "3% of biaxial tension"], "about": "Plane-wave PAW in the DFT code. Sites and paths were searched on a learned potential that was corrected to each member's first method, and were converged in every semilocal one, while any hybrid's values are single points. A barrier for hopping is the highest saddle on the lowest route that was found from the adatom's lowest site to a copy of it, less that site's energy. On flat faces, mostly of metals, r²SCAN+rVV10's barriers have a median error of 26% against 87 measurements, which misses our mark of 20%. No strained, capped, alloyed or partly covered metal was among them."}, {"for": ["no strain"], "about": "Plane-wave PAW in the DFT code. Sites and paths were searched on a learned potential that was corrected to each member's first method, and were converged in every semilocal one, while any hybrid's values are single points. A barrier for hopping is the highest saddle on the lowest route that was found from the adatom's lowest site to a copy of it, less that site's energy. On flat faces, mostly of metals, r²SCAN+rVV10's barriers have a median error of 26% against 87 measurements, which misses our mark of 20%."}], "members": [{"member": "3% of biaxial compression", "RPBE": 0.09, "r²SCAN+rVV10": 0.077}, {"member": "1.5% of biaxial compression", "RPBE": 0.107, "r²SCAN+rVV10": 0.097}, {"member": "no strain", "RPBE": 0.119, "r²SCAN+rVV10": 0.117}, {"member": "1.5% of biaxial tension", "RPBE": 0.128, "r²SCAN+rVV10": 0.134}, {"member": "3% of biaxial tension", "RPBE": 0.139, "r²SCAN+rVV10": 0.147}], "agreement": {"margin": 0.02, "r²SCAN+rVV10 against RPBE": {"on_each_member's_sign": {"agree": 5, "disagree": 0}, "on_each_pair's_order": {"agree": 5, "disagree": 0, "too_close_to_tell": 5}, "mean_difference": -0.0022, "mean_absolute_difference_as_percent_of_the_mean_size": 6.7, "mean_absolute_difference_in_changes_between_members_as_percent_of_their_mean_size": 48.7}}}, {"quantity": "adsorption energy, in eV", "methods_and_checks": ["Plane-wave PAW in the DFT code. Sites and paths were searched on a learned potential that was corrected to each member's first method, and were converged in every semilocal one, while any hybrid's values are single points. An adsorption energy is from the clean slab and the free atom, and is negative where the atom binds. Against 26 measured adsorption energies of metal atoms, nearly all on metals, r²SCAN+rVV10's median error is 26% (0.53 eV; always guessing the measured median gives 15%), and it binds too strongly in 21. That misses our mark of 10%."], "members": [{"member": "3% of biaxial compression", "RPBE": -4.895, "r²SCAN+rVV10": -4.85}, {"member": "1.5% of biaxial compression", "RPBE": -4.889, "r²SCAN+rVV10": -4.894}, {"member": "no strain", "RPBE": -4.891, "r²SCAN+rVV10": -4.933}, {"member": "1.5% of biaxial tension", "RPBE": -4.908, "r²SCAN+rVV10": -4.953}, {"member": "3% of biaxial tension", "RPBE": -4.932, "r²SCAN+rVV10": -4.946}], "agreement": {"margin": 0.02, "r²SCAN+rVV10 against RPBE": {"on_each_member's_sign": {"agree": 5, "disagree": 0}, "on_each_pair's_order": {"agree": 2, "disagree": 0, "too_close_to_tell": 8}, "mean_difference": -0.0122, "mean_absolute_difference_as_percent_of_the_mean_size": 0.6, "mean_absolute_difference_in_changes_between_members_as_percent_of_their_mean_size": 210.7}}}]}